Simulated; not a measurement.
{"formula": "Mg2CoIrAs2", "space_group": "Ibam", "property": "orbital make-up of the electronic states", "method": {"name": "r²SCAN, with Löwdin's projections of the states", "program": "our DFT code", "known_error": "In our tests on 61 crystals, our DFT code and VASP agreed within 0.05 eV on a centre and 1 point on a share nine times in ten, but another choice of orbitals often changes a share by 10 to 60% of itself, and typically moves a centre by 0.1 eV, or by 0.3 for an early metal's d and 0.7 for a metal's p."}, "notes": ["Our DFT code projects the states on free atoms' orbitals, made orthogonal by Löwdin's method, and our own script averages over energy, so counts and shares are approximate.", "A shell's centre is the mean energy of the middle 80% of its filled states, over all its element's atoms, and its marks are the means around their 10% and 90% points. Its count includes its share of the bonds, so a formally empty shell has one too.", "Energies are from the Fermi level, and states are counted down to −12 eV, or −17 for As 4s and As 4p. A shell may have gaps between its marks, so its centre is a mean and needn't be a level. Weight in a distant band can pull a mark far out, and the centre too.", "Densities of states are of both spins, and are converged to about 5%, except beside narrow peaks and in dips. Those at the Fermi level are averaged over about 0.1 eV, so beside a steep edge they take in its tail.", "The rest of the states lies in shells that aren't named, such as most elements' outer s, or in no orbital, as between the atoms. Most metals' empty p shells aren't projected on, so their neighbours' counts and shares take in part of that weight.", "These states are calculated without spin–orbit coupling, which would split Ir 5d.", "The remaining notes are on the crystal's structure and ground state.", "r²SCAN puts the magnetic metals Cr, Fe and Co too low in energy beside many of their compounds, so one that has been made can seem unstable, most of all where that element is among its competing phases.", "r²SCAN can give a metal moments that are too large, or that the real one lacks, and can choose the wrong order."], "caution": "The crystal's structure or ground state is in some doubt; see the notes after the results.", "values": {"filled_shells": {"Co 3d": {"electrons_per_atom": 8.0, "centre_eV": -2.02, "lower_mark_eV": -4.2, "upper_mark_eV": -0.6}, "Ir 5d": {"electrons_per_atom": 8.2, "centre_eV": -3.18, "lower_mark_eV": -5.7, "upper_mark_eV": -1.0}, "As 4s": {"electrons_per_atom": 1.7, "centre_eV": -12.18, "lower_mark_eV": -13.1, "upper_mark_eV": -7.5}, "As 4p": {"electrons_per_atom": 4.2, "centre_eV": -4.49, "lower_mark_eV": -6.8, "upper_mark_eV": -1.3}}, "states_at_the_fermi_level_per_eV_per_atom": 0.32, "mean_states_per_eV_per_atom_in_ranges_from_the_fermi_level": {"−1.5 to 0 eV": 0.7, "−0.3 to 0 eV": 0.4, "0 to 0.3 eV": 0.33, "0 to 1.5 eV": 0.42}, "shares_at_the_fermi_level_percent": {"As 4p": 31, "Co 3d": 29, "Ir 5d": 20, "As 4s": 2, "the rest": 18}, "states_at_the_fermi_level_per_eV_per_atom_of_its_element": {"Co 3d": 0.56, "Ir 5d": 0.38, "As 4s": 0.019, "As 4p": 0.3}}, "structure": {"cell": {"a": 5.77, "b": 11.93, "c": 5.694}, "sites": [["Mg", "8j", 0.2445, 0.345, 0], ["Co", "4a", 0, 0, 0.25], ["Ir", "4b", 0.5, 0, 0.25], ["As", "8j", 0.2235, 0.12, 0]], "relaxed_in": "r²SCAN", "starting_structure": "a calculated one from the Alexandria database"}, "ground_state": {"method": "r²SCAN", "program": "our DFT code", "energy_above_hull_meV_per_atom": 131, "magnetic_order": "antiferromagnetic", "kind_of_order_is_decided_in_this_method": false}, "notes_on_the_results": {"notes": ["Within 1.5 eV of the Fermi level the density of states, per eV and atom and averaged over about 0.1 eV, is highest (0.98) at the lower end of that range. Within 1.5 eV of the Fermi level it is lowest (0.23) at +0.60 eV.", "The remaining notes are on the crystal's structure and ground state.", "The magnetic order is undecided, since the lowest states are too close to rank with confidence."]}, "run_times": {"this_property": ["Our DFT code, r²SCAN single point with density of states (24 atoms, 108 k-points, 864-point k-mesh for the density of states, spin-polarised): 3.6 min on 16 vCPUs (AMD EPYC)."]}}